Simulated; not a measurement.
{"formula": "Ga2Se2S", "space_group": "Cc", "property": "orbital make-up of the electronic states", "method": {"name": "r²SCAN, with Löwdin's projections of the states", "program": "our DFT code", "known_error": "In our tests on 61 crystals, our DFT code and VASP agreed within 0.05 eV on a centre and 1 point on a share nine times in ten, but another choice of orbitals often changes a share by 10 to 60% of itself, and typically moves a centre by 0.1 eV, or by 0.3 for an early metal's d and 0.7 for a metal's p."}, "notes": ["Our DFT code projects the states on free atoms' orbitals, made orthogonal by Löwdin's method, and our own script averages over energy, so counts and shares are approximate.", "A shell's centre is the mean energy of the middle 80% of its filled states, over all its element's atoms, and its marks are the means around their 10% and 90% points. Its count includes its share of the bonds, so a formally empty shell has one too.", "Energies are from the valence-band top, and states are counted down to −17 eV. A shell may have gaps between its marks, so its centre is a mean and needn't be a level. Weight in a distant band can pull a mark far out, and the centre too.", "The shares of the highest filled and the lowest empty state are means over any states that are degenerate with them. Those within 0.3 eV can differ, since a flatter band nearby can outweigh that state.", "The rest of the states lies in shells that aren't named, such as most elements' outer s, or in no orbital, as between the atoms.", "These states are calculated without spin–orbit coupling, which would split Se 4p.", "The remaining notes are on the crystal's structure and ground state.", "The gap in r²SCAN is typically 20 to 30% too narrow, by our tests."], "structure": {"cell": {"a": 11.568, "b": 6.802, "c": 7.22, "beta": 120.88}, "sites": [["Ga", "4a", 0, 0.061, 0], ["Ga", "4a", 0.1659, 0.4024, 0.4962], ["Se", "4a", 0.0278, 0.4108, 0.1043], ["Se", "4a", 0.209, 0.0944, 0.6601], ["S", "4a", 0.3668, 0.4253, 0.1241]], "relaxed_in": "r²SCAN", "starting_structure": "a calculated one from the Open Quantum Materials Database"}, "values": {"filled_shells": {"Ga 4s": {"electrons_per_atom": 1.0, "centre_eV": -7.61, "lower_mark_eV": -13.8, "upper_mark_eV": -4.4}, "Ga 4p": {"electrons_per_atom": 1.7, "centre_eV": null, "lower_mark_eV": null, "upper_mark_eV": -2.0}, "Se 4p": {"electrons_per_atom": 4.4, "centre_eV": -2.55, "lower_mark_eV": -5.8, "upper_mark_eV": -0.7}, "S 3p": {"electrons_per_atom": 4.5, "centre_eV": -3.55, "lower_mark_eV": -6.7, "upper_mark_eV": -1.6}}, "shares_within_0.3_eV_of_the_valence_band_top_percent": {"Se 4p": 89, "S 3p": 4, "Ga 4p": 3, "Ga 4s": 1, "the rest": 2}, "shares_within_0.3_eV_of_the_conduction_band_bottom_percent": {"Ga 4s": 46, "Se 4p": 23, "S 3p": 8, "Ga 4p": 6, "the rest": 18}, "shares_of_the_highest_filled_state_percent": {"Se 4p": 90, "S 3p": 6, "Ga 4p": 2, "Ga 4s": 1, "the rest": 2}, "shares_of_the_lowest_empty_state_percent": {"Ga 4s": 49, "Se 4p": 21, "S 3p": 6, "Ga 4p": 5, "the rest": 20}}, "ground_state": {"method": "r²SCAN", "program": "our DFT code", "energy_above_hull_meV_per_atom": 8, "magnetic_order": "none"}, "notes_on_the_results": {"notes": ["Part of Ga 4p lies far down, among the s bands, which pull its lower mark down to −13.5 eV, and can pull its centre too, which comes out at −6.05 eV, so neither is given as a value."]}, "run_times": {"this_property": ["Our DFT code, r²SCAN single point with density of states (10 atoms, 100 k-points, 900-point k-mesh for the density of states): 64 s on 16 vCPUs (AMD EPYC)."]}}